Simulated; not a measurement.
{"layers_of": "I", "formula": "I", "series": "Only the coverage changes.", "face": "C54-TiSi₂(131)", "about": "Part of a network of reactions for the thermal atomic layer deposition of TiSi2 on itself. The slab was cut from the crystal at rev-vdW-DF2's lattice (a = 4.805, b = 8.267, c = 8.541 Å), and is 7.5 Å thick, with its lowest 50% of atoms held and Si and Ti outermost. In rev-vdW-DF2 its surface energy is 10% above that of the lowest face that was tried, (111), at chemical potentials midway between those of the film's equilibria with its two neighbouring solids. In rev-vdW-DF2's tests of this slab with Cl, CO and an adatom, a finer k-mesh than the energies' moved an energy of adsorption by up to 0.01 eV (0.8%), a wider cell (where the site was the same) by 0.008 eV (0.5%), and more held layers by 0.01 eV (0.7%), where the percentages are of those energies' mean size. By rev-vdW-DF2's static energies this ending would take up more Si even at the film's Si-poor limit, so a lone fragment here binds to a face that would probably be partly covered. The film is taken to be this form of the crystal, though it may grow in another, or be amorphous.", "method": "Plane-wave PAW DFT in our DFT code. rev-vdW-DF2 made the structures and vibrations, from starts that learned potentials proposed, and r²SCAN+rVV10, optB88-vdW and RPBE are single points on those structures. optB88-vdW is close kin to rev-vdW-DF2, so their agreement shows little. RPBE has no dispersion, so it binds large fragments too weakly, to the slab and to each other. A star marks what is adsorbed. Energies are electronic, with no zero-point energy unless they say so. PET-MAD ran with D3 dispersion. The slab is Ti24Si48, with its lowest 36 atoms held, in a cell of 1.11 nm² by 22.5 Å, with a dipole correction. Its k-mesh is 2×2 shifted for structures and 3×3 shifted for energies, which are extrapolated from a Gaussian smearing of 0.2 eV. Each energy had a search for lower electronic states. rev-vdW-DF2's also tested for a magnet, and the other methods have spin only where it found one. Each layer is the lowest that was found with every copy whole and touching the slab, and with no atom of the slab over about 1.8 Å from its site. It has to repeat with the cell, so an order that doesn't fit is missed. Copies may not come within bonding distance, of about 1.25 single bonds, except by metal, Si or B atoms, or as bare P. Nothing here tests a layer against breaking up, or against a compound of the film.", "known_errors": ["Against 9 binding energies of H, O and small molecules on Ru, Rh and Ir, derived from measurements, the mean absolute error was 0.33 eV (29% of the mean size) in rev-vdW-DF2, 0.49 (43%) in r²SCAN+rVV10, 0.33 (29%) in optB88-vdW and 0.29 (25%) in RPBE. In rev-vdW-DF2, all of them were too strong. RPBE's error is mostly that of NH₃ and two alkanes, which it binds too weakly or not at all. In rev-vdW-DF2, 7 differences between them of over 0.2 eV (0.61 on average) were 25% off, and 100% had the right sign. So rev-vdW-DF2 missed our pass mark (0.2 eV and 25%, with differences under 50% off and 85% right in sign). Trends between faces are barely tested. No measured case had a halogen, a precursor or a large ligand, or was on Mo or a compound.", "Against the 7 densest layers seen in vacuum on Ru and Rh, the mean absolute error was 0.10 of a layer (17% of the mean size) in rev-vdW-DF2, 0.14 (23%) in r²SCAN+rVV10, 0.10 (17%) in optB88-vdW and 0.08 (14%) in RPBE. Ours end where one more molecule binds by under 30 kT, partly at assumed temperatures, and Cl's and Br's were 56% and 31% too dense in rev-vdW-DF2, though slow sticking may limit the measured ones. Against 2 measured falls of binding with coverage on Ru, the mean absolute error was 0.18 eV (41% of the mean size) in rev-vdW-DF2, 0.15 (34%) in r²SCAN+rVV10, 0.18 (40%) in optB88-vdW and 0.07 (16%) in RPBE. So rev-vdW-DF2 met our pass mark (20% in the layers, and 0.2 eV and 50% in the falls). No measured case was of a large ligand, or on Mo or a compound.", "For 42 random fragments and faces, a search twice as long from another seed differed by 0.010 eV a copy on average over 216 counts (4% of their mean change with coverage), and 0.24 at worst, where no atom of the slab had moved by over 0.8 Å. Where one had, it was 0.037 eV a copy on average over 69 counts (11% of their mean change with coverage), and 0.23 at worst.", "In 54 random cases with no spin in the narrower cells, VASP's r²SCAN+rVV10 gave the changes in a copy's mean energy with coverage within 0.011 eV of this program's on average (2.4% of their mean size), and 0.05 eV at worst."], "search": "At each count the learned potential PET-MAD began 64 to 80 relaxations, of ordered and random arrangements and of changes to the lowest. Another learned potential also ranked the lowest, with short anneals. DFT relaxed up to 4 of each count, and a lower one may exist.", "reaction": "½ I2(g) → I*", "how_to_read": "A further copy's energy is the mean for those added since the row before. Structures have z from the clean slab's highest atom. Only the last listed copy vibrates, with everything else still, and it needn't be a typical one.", "clean_face_in_rev-vdW-DF2": {"sides_Å": [[11.3, 0.0], [-0.33, 9.78]], "repeats_of_its_smallest_cell": 3, "work_function_eV": 4.38, "highest_atoms_Å": "Si 7.23 2.15 -2.34; Si 3.25 8.67 -2.34; Si 10.89 5.41 -2.34; Ti 9.73 1.04 -2.31; Ti 5.75 7.56 -2.31; Ti 2.09 4.30 -2.31; Si 4.61 3.26 -2.24; Si 0.95 0.00 -2.24; Si 8.27 6.52 -2.24; Si 8.34 4.55 -0.61; Si 4.68 1.29 -0.61; Si 0.70 7.81 -0.61; Ti 10.79 3.55 -0.62; Ti 7.13 0.28 -0.62; Ti 3.15 6.81 -0.62; Si 1.98 2.47 -0.55; Si 9.29 8.99 -0.55; Si 5.63 5.73 -0.55; Si 11.26 1.05 -0.03; Si 7.28 7.57 -0.03; Si 3.62 4.31 -0.03; Ti 6.21 3.27 -0.07; Ti 2.55 0.00 -0.07; Ti 9.87 6.53 -0.07; Si 8.75 2.11 0.00; Si 4.76 8.63 0.00; Si 1.10 5.37 0.00"}, "layers": [{"copies": 1, "per_nm²": 0.9, "each_further_copy_eV": {"rev-vdW-DF2": -2.08, "r²SCAN+rVV10": -2.2, "optB88-vdW": -2.14, "RPBE": -1.7, "range": "0.50 eV, 25% of their mean size (0.12 eV without RPBE)", "signs": "agree"}, "in_rev-vdW-DF2": {"copies_by_their_bonds": {"I to 1 Ti": 1}, "bonds_to_the_slab_Å": {"I–Ti": "2.61"}, "mean_bader_charge_e": -0.49, "work_function_eV": 4.87, "largest_move_of_a_slab_atom_Å": 0.15, "the_last_copy's_wavenumbers_cm-1": "22 30 132", "structure_Å": "I 6.21 3.41 2.68"}}, {"copies": 2, "per_nm²": 1.8, "each_further_copy_eV": {"rev-vdW-DF2": -2.07, "r²SCAN+rVV10": -2.16, "optB88-vdW": -2.12, "RPBE": -1.63, "range": "0.53 eV, 27% of their mean size (0.09 eV without RPBE)", "signs": "agree"}, "mean_of_all_copies_eV": {"rev-vdW-DF2": -2.07, "r²SCAN+rVV10": -2.18, "optB88-vdW": -2.13, "RPBE": -1.66}, "in_rev-vdW-DF2": {"copies_by_their_bonds": {"I to 1 Ti": 2}, "bonds_to_the_slab_Å": {"I–Ti": "2.60"}, "to_the_nearest_other_copy_Å": "4.72", "mean_bader_charge_e": -0.46, "work_function_eV": 5.19, "largest_move_of_a_slab_atom_Å": 0.14, "the_last_copy's_wavenumbers_cm-1": "22 30 134", "structure_Å": "I 6.25 3.49 2.66; I 9.81 6.58 2.66"}}, {"copies": 3, "per_nm²": 2.7, "each_further_copy_eV": {"rev-vdW-DF2": -2.06, "r²SCAN+rVV10": -2.15, "optB88-vdW": -2.12, "RPBE": -1.6, "range": "0.55 eV, 28% of their mean size (0.09 eV without RPBE)", "signs": "agree"}, "mean_of_all_copies_eV": {"rev-vdW-DF2": -2.07, "r²SCAN+rVV10": -2.17, "optB88-vdW": -2.12, "RPBE": -1.64}, "in_rev-vdW-DF2": {"copies_by_their_bonds": {"I to 1 Ti": 3}, "bonds_to_the_slab_Å": {"I–Ti": "2.59"}, "to_the_nearest_other_copy_Å": "4.90", "mean_bader_charge_e": -0.43, "work_function_eV": 5.4, "largest_move_of_a_slab_atom_Å": 0.14, "the_last_copy's_wavenumbers_cm-1": "21 30 137", "structure_Å": "I 6.19 3.40 2.65; I 9.85 6.66 2.65; I 2.54 0.14 2.65"}}, {"copies": 4, "per_nm²": 3.6, "each_further_copy_eV": {"rev-vdW-DF2": -1.83, "r²SCAN+rVV10": -1.93, "optB88-vdW": -1.79, "RPBE": -1.2, "range": "0.73 eV, 43% of their mean size (0.14 eV without RPBE)", "signs": "agree"}, "mean_of_all_copies_eV": {"rev-vdW-DF2": -2.01, "r²SCAN+rVV10": -2.11, "optB88-vdW": -2.04, "RPBE": -1.53}, "in_rev-vdW-DF2": {"copies_by_their_bonds": {"I to 1 Ti": 3, "I to 2 Si and 1 Ti": 1}, "bonds_to_the_slab_Å": {"I–Si": "2.81 to 2.82", "I–Ti": "2.59 to 2.90"}, "to_the_nearest_other_copy_Å": "4.10 to 4.47", "mean_bader_charge_e": -0.41, "work_function_eV": 5.27, "largest_move_of_a_slab_atom_Å": 0.25, "the_last_copy_is_bonded": "I to 1 Ti", "the_last_copy's_wavenumbers_cm-1": "23 33 135", "structure_Å": "I 10.36 2.35 2.03; I 2.52 0.24 2.63; I 9.90 6.74 2.68; I 6.25 3.39 2.65"}}, {"copies": 5, "per_nm²": 4.5, "each_further_copy_eV": {"rev-vdW-DF2": -1.85, "r²SCAN+rVV10": -1.95, "optB88-vdW": -1.82, "RPBE": -1.2, "range": "0.75 eV, 44% of their mean size (0.13 eV without RPBE)", "signs": "agree"}, "mean_of_all_copies_eV": {"rev-vdW-DF2": -1.98, "r²SCAN+rVV10": -2.08, "optB88-vdW": -2.0, "RPBE": -1.47}, "in_rev-vdW-DF2": {"copies_by_their_bonds": {"I to 1 Ti": 3, "I to 2 Si and 1 Ti": 2}, "bonds_to_the_slab_Å": {"I–Si": "2.80 to 2.85", "I–Ti": "2.60 to 2.91"}, "to_the_nearest_other_copy_Å": "4.13 to 4.26", "mean_bader_charge_e": -0.4, "work_function_eV": 5.17, "largest_move_of_a_slab_atom_Å": 0.23, "the_last_copy_is_bonded": "I to 2 Si and 1 Ti", "the_last_copy's_wavenumbers_cm-1": "52 60 114", "structure_Å": "I 9.90 6.78 2.62; I 6.24 3.50 2.65; I 2.29 9.98 2.67; I 6.36 8.87 2.04; I 2.77 5.65 2.03"}}, {"copies": 6, "per_nm²": 5.4, "each_further_copy_eV": {"rev-vdW-DF2": -1.86, "r²SCAN+rVV10": -1.98, "optB88-vdW": -1.83, "RPBE": -1.2, "range": "0.78 eV, 45% of their mean size (0.15 eV without RPBE)", "signs": "agree"}, "mean_of_all_copies_eV": {"rev-vdW-DF2": -1.96, "r²SCAN+rVV10": -2.06, "optB88-vdW": -1.97, "RPBE": -1.42}, "in_rev-vdW-DF2": {"copies_by_their_bonds": {"I to 1 Ti": 3, "I to 2 Si and 1 Ti": 3}, "bonds_to_the_slab_Å": {"I–Si": "2.81 to 2.83", "I–Ti": "2.61 to 2.90"}, "to_the_nearest_other_copy_Å": "4.17", "mean_bader_charge_e": -0.39, "work_function_eV": 5.06, "largest_move_of_a_slab_atom_Å": 0.22, "the_last_copy_is_bonded": "I to 2 Si and 1 Ti", "the_last_copy's_wavenumbers_cm-1": "52 60 113", "structure_Å": "I 2.61 0.24 2.63; I 9.92 6.76 2.63; I 10.38 2.37 2.04; I 6.39 8.90 2.04; I 6.27 3.50 2.63; I 2.74 5.64 2.04"}}, {"copies": 7, "per_nm²": 6.3, "each_further_copy_eV": {"rev-vdW-DF2": -0.29, "r²SCAN+rVV10": -0.22, "optB88-vdW": -0.21, "RPBE": 0.54, "range": "0.83 eV, 263% of their mean size (0.08 eV without RPBE)", "signs": "differ, but only by RPBE's"}, "mean_of_all_copies_eV": {"rev-vdW-DF2": -1.72, "r²SCAN+rVV10": -1.8, "optB88-vdW": -1.72, "RPBE": -1.14}, "in_rev-vdW-DF2": {"copies_by_their_bonds": {"I to 2 Si and 1 Ti": 3, "I to 1 Ti": 3, "I to 1 Si and 2 Ti": 1}, "bonds_to_the_slab_Å": {"I–Si": "2.77 to 2.84", "I–Ti": "2.59 to 3.06"}, "to_the_nearest_other_copy_Å": "3.51 to 3.99", "mean_bader_charge_e": -0.37, "work_function_eV": 5.05, "largest_move_of_a_slab_atom_Å": 0.25, "the_last_copy_is_bonded": "I to 2 Si and 1 Ti", "the_last_copy's_wavenumbers_cm-1": "54 70 114", "structure_Å": "I 2.74 5.65 2.02; I 6.83 4.14 2.59; I 4.22 1.80 1.97; I 9.86 6.70 2.59; I 10.37 2.40 2.03; I 1.75 -0.59 2.67; I 6.45 8.82 2.02"}}, {"copies": 8, "per_nm²": 7.2, "each_further_copy_eV": {"rev-vdW-DF2": -0.21, "r²SCAN+rVV10": -0.2, "optB88-vdW": -0.2, "RPBE": 0.61, "range": "0.82 eV, 269% of their mean size (0.01 eV without RPBE)", "signs": "differ, but only by RPBE's"}, "mean_of_all_copies_eV": {"rev-vdW-DF2": -1.53, "r²SCAN+rVV10": -1.6, "optB88-vdW": -1.53, "RPBE": -0.92}, "in_rev-vdW-DF2": {"copies_by_their_bonds": {"I to 1 Ti": 3, "I to 1 Si and 2 Ti": 2, "I to 1 Si and 1 Ti": 1, "I to 2 Si": 1, "I to 2 Si and 1 Ti": 1}, "bonds_to_the_slab_Å": {"I–Si": "2.64 to 2.91", "I–Ti": "2.59 to 3.21"}, "to_the_nearest_other_copy_Å": "3.47 to 3.82", "mean_bader_charge_e": -0.36, "work_function_eV": 5.08, "largest_move_of_a_slab_atom_Å": 0.42, "the_last_copy_is_bonded": "I to 1 Ti", "the_last_copy's_wavenumbers_cm-1": "38 49 133", "structure_Å": "I 5.49 2.53 2.66; I 10.18 7.61 2.69; I 3.43 6.03 2.06; I 9.77 1.33 2.38; I 6.36 8.89 1.99; I 0.18 4.30 1.86; I 7.74 5.07 1.95; I 2.48 0.18 2.62"}}, {"copies": 9, "per_nm²": 8.1, "each_further_copy_eV": {"rev-vdW-DF2": -0.08, "r²SCAN+rVV10": -0.08, "optB88-vdW": -0.03, "RPBE": 0.69, "range": "0.77 eV, 350% of their mean size (0.05 eV without RPBE)", "signs": "differ, but only by RPBE's"}, "mean_of_all_copies_eV": {"rev-vdW-DF2": -1.37, "r²SCAN+rVV10": -1.43, "optB88-vdW": -1.36, "RPBE": -0.74}, "in_rev-vdW-DF2": {"copies_by_their_bonds": {"I to 1 Ti": 3, "I to 1 Si and 2 Ti": 2, "I to 1 Si and 1 Ti": 2, "I to 1 Si": 1, "I to 2 Si": 1}, "bonds_to_the_slab_Å": {"I–Si": "2.56 to 3.13", "I–Ti": "2.71 to 3.17"}, "to_the_nearest_other_copy_Å": "3.51 to 3.70", "mean_bader_charge_e": -0.35, "work_function_eV": 4.92, "largest_move_of_a_slab_atom_Å": 0.49, "the_last_copy_is_bonded": "I to 1 Si and 1 Ti", "the_last_copy's_wavenumbers_cm-1": "69 83 121", "structure_Å": "I 6.88 7.44 2.56; I 3.24 7.69 1.88; I 2.04 0.98 2.63; I 6.08 0.99 2.05; I 4.15 4.12 2.45; I 7.85 4.06 2.48; I 10.70 7.34 2.57; I 9.65 0.83 2.16; I 0.35 3.98 1.90"}}], "denser_layers": "With 10 copies PET-MAD's relaxations left no such layer: two copies came within bonding distance (64 starts). DFT didn't try that count. So the last row is where the search ended, and a real layer may saturate before or after it.", "whether_the_methods_agree_on_further_copies": {"margin_eV": 0.05, "on_each_member's_sign": {"agree": 6, "disagree": 3}, "on_each_pair's_order": {"agree": 29, "disagree": 0, "too_close_to_tell": 7}}, "run_times": ["a search for a fragment's layers with the learned potential PET-MAD (84 atoms): 1,522 s on 16 vCPUs (AMD EPYC).", "anneals by molecular dynamics, and relaxations with a learned potential, and not DFT, 9 runs (73 to 81 atoms): 23 to 144 s each on one shared H100.", "relaxations with a learned potential, and not DFT, 9 runs (73 to 81 atoms): 1 s each on one shared H100.", "rev-vdW-DF2 relaxation of a slab in our DFT code, 34 runs (72 to 81 atoms): 31 to 295 s each on 16 vCPUs (AMD EPYC, Intel Xeon).", "rev-vdW-DF2 single point on a slab in our DFT code, with a search for lower electronic states, 11 runs (72 to 81 atoms): 17 to 471 s each on 16 vCPUs (AMD EPYC, Intel Xeon).", "r²SCAN+rVV10 single point on a slab in our DFT code, with a search for lower electronic states, 10 runs (72 to 81 atoms): 94 to 367 s each on 16 vCPUs (AMD EPYC, Intel Xeon).", "optB88-vdW single point on a slab in our DFT code, with a search for lower electronic states, 10 runs (72 to 81 atoms): 29 to 153 s each on 16 vCPUs (AMD EPYC, Intel Xeon).", "RPBE single point on a slab in our DFT code, with a search for lower electronic states, 10 runs (72 to 81 atoms): 21 to 85 s each on 16 vCPUs (AMD EPYC, Intel Xeon).", "rev-vdW-DF2 force constants of an adsorbate by finite differences in our DFT code, 9 runs (73 to 81 atoms): 59 to 258 s each on 16 vCPUs (AMD EPYC, Intel Xeon)."]}